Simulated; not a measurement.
{"formula": "CaBiO3", "space_group": "R3", "property": "refractive index and optical absorption", "method": {"name": "r²SCAN by independent particles, moved to HSE06's gap, without excitons, local fields, phonons or spin–orbit coupling", "program": "dft", "known_error": "In our tests on 54 crystals with direct gaps over 1.2 eV, it missed the refractive index measured below the gap by 3% on average, while Abbe numbers were about a quarter too high, and absorption near the edge was often only half the measured."}, "notes": ["The onsets share the error of HSE06's gap. In our tests on 150 semiconductors to which it gave 1 to 4 eV, HSE06 missed the measured gap by 0.3 eV on average, and was up to about 1 eV too narrow in ionic ones.", "Coordinates of k are in the reciprocal axes of the conventional cell.", "The remaining notes are on the crystal's structure and ground state.", "The gap in r²SCAN is typically 20 to 30% too narrow, by our tests."], "values": {"refractive_index_at_long_wavelengths": 2.34, "electronic_permittivity": 5.5, "refractive_index_at_589_nm": 2.94, "refractive_index_at_589_nm_by_polarisation": {"across c": 2.93, "along c": 2.97}, "birefringence_at_long_wavelengths": 0.013, "birefringence_at_589_nm": 0.041, "abbe_number": null, "onset_of_direct_absorption_at_1_per_μm_eV": 2.28, "onset_above_band_gap_eV": 0.53, "onset_of_direct_absorption_at_10_per_μm_eV": 2.3, "direct_absorption_at_589_nm_per_μm": 0, "efficiency_of_an_ideal_solar_cell_0.5_μm_thick_by_direct_absorption_percent": 12.0}, "structure": {"cell": {"a": 5.818, "c": 15.287}, "sites": [["Ca", "3a", 0, 0, 0], ["Ca", "3a", 0, 0, 0.494], ["Bi", "3a", 0, 0, 0.2181], ["Bi", "3a", 0, 0, 0.7081], ["O", "9b", 0.0443, 0.7081, 0.7734], ["O", "9b", 0.0612, 0.3761, 0.2813]], "relaxed_in": "r²SCAN", "starting_structure": "a calculated one from the Alexandria database"}, "ground_state": {"method": "r²SCAN", "program": "dft", "energy_above_hull_meV_per_atom": 20, "magnetic_order": "none"}, "notes_on_the_results": {"notes": ["Every transition is moved up by 0.67 eV, which makes the least direct gap 2.28 eV, as in HSE06. The band gap in HSE06 is 1.75 eV, and without phonons nothing is absorbed between the two.", "The transition across r²SCAN's least direct gap, at the zone-boundary point k = (0, 0, 1.5), is allowed: its Kane energy 2|p|²/m is 1.05 eV, as a mean over polarisations (0.00 across c and 3.1 along c).", "Up to 9 eV, the mean ε₂, smoothed, has peaks of 9.7 at 2.4 eV, 4.3 at 4.2 eV, 3.5 at 5.5 eV and 6.9 at 7.1 eV.", "The mean index doesn't rise from 656 nm to 486, where it is 2.69 and 1.79, so it has no Abbe number.", "Sunlight (AM1.5G) offers 21.1 mA/cm² above the band gap of 1.75 eV, of which a film 500 nm thick on a mirror, with no reflection at its front, absorbs 9.2 by direct transitions. With only the radiative loss of a perfect absorber with that gap, a film's efficiency would be 12.0%. With so indirect a gap a real film also absorbs with a phonon's help, as silicon does, and could be far more efficient.", "Spin–orbit coupling, which is left out, narrows the band gap by 0.08 eV, but hardly changes the least direct one.", "The remaining notes are on the crystal's structure and ground state.", "The crystal lies 20 meV per atom above another structure of this formula, one from OQMD in space group R3 too but with its atoms arranged differently."]}, "run_times": {"this_property": ["HSE06 single point with band energies (10 atoms, 100 k-points, bands at 4 k-points): 28 s on 16 vCPUs (AMD EPYC).", "r²SCAN single point with independent-particle optics, 2 runs (10 atoms, 5×5×5 k-mesh): 14 s (1 k-point for the optics, 26 empty bands) and 8.6 min (42 empty bands) on 4 vCPUs (AMD EPYC).", "Together these used 43 vCPU-minutes."]}}